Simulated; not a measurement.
{"material": "Sb(0001) on VN(110) (rock salt structure)", "family": "metal films on conducting carbides and nitrides", "design": {"metal": "Sb(0001)", "substrate": "VN(110)"}, "interface": "Sb(0001) on VN(110) (rock salt structure)", "metal_structure": "α-arsenic", "model": "A clean film on a clean face, at 0 K. It is strained to a common cell with at least six of its atoms to a layer, and never to a smaller one or a multiple of that, even where the two lattices match, so it usually meets the face at many different sites. The work of adhesion is the work to part them, or twice the metal's surface energy if that is less. The contact angle follows from it by the Young–Dupré equation.", "method": "r²SCAN+rVV10 with PAW at 450 eV, in the DFT code. The learned potential PET-MAD searched for the face's reconstruction and the film's placing, and DFT relaxed the lowest that it found, with the ceramic's lower half held and the film's outer layers rigid. There is no dipole correction. Each material's crystal and surface energy, and an insulator's band edges, were calculated once beforehand, and aren't among this design's timed runs.", "check_against_measurements": {"summary": "The work of adhesion was compared with published wetting, mostly read at second hand (Samsonov 1980, Xiao 1996, Nicholas 1998, Frage 2002, and others). Nearly all is of liquid drops, whose works were divided by 0.78, the median ratio of the liquids' measured tensions to the calculated surface energies. Only six pairs on these crystals were scored, too few for a verdict. Changes between Ag, Cu, Co and Ni on TiN were 0.89 J/m² off, against 1.68 for predicting none. The one change of substrate was 2.7 J/m² off, against a single doubtful angle for Co on ZrN, so the least change is supported only for a change of metal. On TiN and TiC, Ag, Cu, Co and Sn came out 0.5 to 1.2 J/m² too high. Pairs that reacted in the laboratory or were disputed were left out, though some are allowed here, such as Co on TiC. The angle was not scored, and the height is unchecked. Those six are all on the rock salt structure. Two that were found later, Cu on Mo₂C and Ag on Ti₂SnC, were missed by 0.1 and 0.2 J/m². The second was calculated to wet fully, so its value is just twice silver's surface energy. The other structures are unchecked, as are films of Sb, Bi and compounds.", "properties": {"work of adhesion": {"bar": "missed, with an error in a change of 1.30 J/m² where at most 0.45 was allowed, on 4 independent changes where 8 were needed", "least_change_taken_as_resolved": "1.5 J/m²"}}}, "caution": "Some of these results are doubtful; see the notes after them.", "work_of_adhesion_J_per_m2": 0.6, "work_to_part_J_per_m2": 1.2, "work_to_part_before_sides_relax_J_per_m2": 1.69, "work_to_part_by_PET_MAD_J_per_m2": 0.87, "given_back_as_sides_relax_J_per_m2": {"film": 0.37, "ceramic": 0.12}, "contact_angle_degrees": 0, "metal_surface_energy_J_per_m2": 0.3, "ceramic_surface_energy_mean_of_both_faces_J_per_m2": 2.5, "first_layer_above_highest_ceramic_atom_angstrom": 2.31, "first_layer_to_nearest_ceramic_atom": {"Sb–V": {"least_angstrom": 2.66, "mean_angstrom": 2.72, "film_atoms": 8, "film_atoms_near_the_least": 8, "near_means_within_angstrom": 0.35}, "Sb–N": {"least_angstrom": 3.1, "mean_angstrom": 3.17, "film_atoms": 8, "film_atoms_near_the_least": 8, "near_means_within_angstrom": 0.35}}, "in_the_top_angstrom_of_a_cell_of_the_bare_face": "1 N and 1 V", "area_angstrom2": 130.3, "film_principal_strains": [0.0347, -0.0296], "angle_as_laid_between_film_shortest_in_plane_bond_and_face_shortest_repeat_degrees": 13.3, "k_mesh": [3, 2, 1], "crystals": ["Sb is indexed in R-3m, with a = 4.328 Å, c = 11.344 Å, as DFT relaxed it. It started from the Crystallography Open Database's entry 9009655, which PET-MAD relaxed first."], "structure_relaxed_by_PET_MAD": {"cell_angstrom": [[2.894, 8.185, 0.0], [-14.47, 4.093, 0.0], [0.0, 0.0, 30.235]], "elements": ["V", "V", "V", "V", "V", "V", "V", "V", "V", "V", "V", "N", "N", "N", "N", "N", "N", "N", "N", "N", "N", "N", "V", "V", "V", "V", "V", "V", "V", "V", "V", "V", "V", "N", "N", "N", "N", "N", "N", "N", "N", "N", "N", "N", "V", "V", "V", "V", "V", "V", "V", "V", "V", "V", "V", "N", "N", "N", "N", "N", "N", "N", "N", "N", "N", "N", "V", "V", "V", "V", "V", "V", "V", "V", "V", "V", "V", "N", "N", "N", "N", "N", "N", "N", "N", "N", "N", "N", "V", "V", "V", "V", "V", "V", "V", "V", "V", "V", "V", "N", "N", "N", "N", "N", "N", "N", "N", "N", "N", "N", "V", "V", "V", "V", "V", "V", "V", "V", "V", "V", "V", "N", "N", "N", "N", "N", "N", "N", "N", "N", "N", "N", "Sb", "Sb", "Sb", "Sb", "Sb", "Sb", "Sb", "Sb", "Sb", "Sb", "Sb", "Sb", "Sb", "Sb", "Sb", "Sb", "Sb", "Sb", "Sb", "Sb", "Sb", "Sb", "Sb", "Sb", "Sb", "Sb", "Sb", "Sb", "Sb", "Sb", "Sb", "Sb", "Sb", "Sb", "Sb", "Sb", "Sb", "Sb", "Sb", "Sb", "Sb", "Sb", "Sb", "Sb", "Sb", "Sb", "Sb", "Sb"], "positions_angstrom": [[-10.125, 6.14, 5.753], [-10.125, 10.233, 5.753], [-7.231, 6.14, 5.753], [-7.231, 10.233, 5.753], [-4.337, 6.14, 5.753], [-7.231, 2.047, 5.753], [-1.443, 6.14, 5.753], [-4.337, 2.047, 5.753], [-13.019, 6.14, 5.753], [1.451, 6.14, 5.753], [-1.443, 2.047, 5.753], [-10.124, 4.094, 5.5], [-10.124, 8.187, 5.5], [-7.23, 4.094, 5.5], [-7.23, 8.187, 5.5], [-4.336, 4.094, 5.5], [-4.336, 8.187, 5.5], [-1.442, 4.094, 5.5], [-1.442, 8.187, 5.5], [-13.018, 4.094, 5.5], [-13.018, 8.187, 5.5], [1.452, 8.187, 5.5], [-11.568, 4.089, 6.801], [-11.568, 8.182, 6.801], [-8.674, 4.089, 6.801], [-8.674, 8.182, 6.801], [-5.78, 4.089, 6.801], [-5.78, 8.182, 6.801], [-2.886, 4.089, 6.801], [-2.886, 8.182, 6.801], [-11.568, 12.275, 6.801], [0.008, 4.089, 6.801], [0.008, 8.182, 6.801], [-11.573, 6.136, 6.971], [-11.573, 10.228, 6.971], [-8.679, 6.136, 6.971], [-8.679, 10.228, 6.971], [-5.785, 6.136, 6.971], [-5.785, 10.228, 6.971], [-2.891, 6.136, 6.971], [-5.785, 2.043, 6.971], [0.003, 2.043, 6.971], [0.003, 6.136, 6.971], [-2.891, 2.043, 6.971], [-10.129, 6.139, 8.432], [-10.129, 10.232, 8.432], [-7.235, 6.139, 8.432], [-7.235, 10.232, 8.432], [-4.341, 6.139, 8.432], [-7.235, 2.046, 8.432], [-1.447, 6.139, 8.432], [-4.341, 2.046, 8.432], [-13.023, 6.139, 8.432], [1.447, 6.139, 8.432], [-1.447, 2.046, 8.432], [-10.129, 4.093, 8.432], [-10.129, 8.185, 8.432], [-7.235, 4.093, 8.432], [-7.235, 8.185, 8.432], [-4.341, 4.093, 8.432], [-4.341, 8.185, 8.432], [-1.447, 4.093, 8.432], [-1.447, 8.185, 8.432], [-13.023, 4.093, 8.432], [1.447, 4.093, 8.432], [1.447, 8.185, 8.432], [-11.58, 4.28, 9.801], [-11.591, 8.362, 9.806], [-8.694, 4.279, 9.802], [-8.678, 8.366, 9.799], [-5.788, 4.287, 9.79], [-5.792, 8.367, 9.794], [-2.891, 4.283, 9.792], [-2.9, 8.35, 9.801], [0.008, 0.178, 9.798], [-0.0, 4.27, 9.803], [-0.009, 8.359, 9.798], [-11.576, 6.258, 9.896], [-11.574, 10.345, 9.904], [-8.682, 6.259, 9.9], [-8.686, 10.347, 9.896], [-5.79, 6.256, 9.895], [-5.789, 10.35, 9.884], [-2.893, 6.254, 9.88], [-5.786, 2.163, 9.892], [-0.0, 2.156, 9.89], [0.004, 6.255, 9.896], [-2.893, 2.157, 9.897], [-10.123, 6.232, 11.519], [-10.142, 10.374, 11.536], [-7.245, 6.276, 11.53], [-7.262, 10.356, 11.523], [-4.374, 6.265, 11.531], [-4.321, 10.336, 11.493], [-1.431, 6.232, 11.522], [-4.348, 2.156, 11.497], [-13.026, 6.244, 11.537], [1.448, 6.23, 11.52], [-1.469, 2.182, 11.525], [-10.137, 4.206, 11.307], [-10.128, 8.308, 11.313], [-7.224, 4.217, 11.3], [-7.247, 8.311, 11.305], [-4.356, 4.212, 11.296], [-4.346, 8.298, 11.292], [-1.441, 4.205, 11.297], [-1.435, 8.292, 11.3], [-13.023, 4.213, 11.316], [1.451, 4.198, 11.314], [1.443, 8.3, 11.309], [-11.58, 4.242, 12.606], [-11.543, 8.319, 12.618], [-8.644, 4.231, 12.585], [-8.707, 8.309, 12.628], [-5.789, 4.178, 12.646], [-5.809, 8.36, 12.57], [-2.933, 4.208, 12.568], [-2.871, 8.354, 12.565], [-0.04, 0.122, 12.61], [0.007, 4.232, 12.594], [0.014, 8.306, 12.629], [-11.578, 6.283, 12.787], [-11.582, 10.353, 12.8], [-8.686, 6.274, 12.795], [-8.682, 10.346, 12.783], [-5.791, 6.261, 12.764], [-5.787, 10.38, 12.745], [-2.9, 6.262, 12.72], [-5.792, 2.175, 12.799], [-0.007, 2.157, 12.761], [-0.007, 6.273, 12.795], [-2.9, 2.159, 12.779], [-8.832, 12.452, 15.333], [-20.795, 12.482, 15.217], [-15.498, 16.468, 15.108], [-12.871, 12.326, 15.17], [-10.244, 8.272, 15.199], [-19.267, 16.475, 15.152], [-16.805, 12.358, 15.191], [-11.45, 16.464, 15.304], [-8.339, 9.883, 16.675], [-20.306, 9.964, 16.584], [-14.907, 13.984, 16.529], [-12.346, 9.8, 16.632], [-6.811, 13.967, 16.673], [-18.785, 14.012, 16.64], [-13.556, 18.007, 16.618], [-10.955, 13.883, 16.688], [-8.758, 14.562, 19.443], [-5.864, 11.493, 19.443], [-15.993, 16.609, 19.443], [-13.099, 13.539, 19.443], [-10.205, 10.47, 19.443], [-7.311, 7.4, 19.443], [-17.44, 12.516, 19.443], [-14.546, 9.446, 19.443], [-8.276, 12.175, 20.953], [-19.852, 13.198, 20.953], [-15.511, 14.221, 20.953], [-12.617, 11.152, 20.953], [-9.723, 8.082, 20.953], [-18.405, 17.291, 20.953], [-16.958, 10.129, 20.953], [-11.17, 15.244, 20.953], [-7.793, 9.788, 23.224], [-19.369, 10.811, 23.224], [-15.028, 11.834, 23.224], [-12.134, 8.764, 23.224], [-6.346, 13.88, 23.224], [-17.922, 14.903, 23.224], [-13.581, 15.927, 23.224], [-10.687, 12.857, 23.224], [-8.758, 14.562, 24.734], [-5.864, 11.493, 24.734], [-15.993, 16.609, 24.734], [-13.099, 13.539, 24.734], [-10.205, 10.47, 24.734], [-7.311, 7.4, 24.734], [-17.44, 12.516, 24.734], [-14.546, 9.446, 24.734]]}, "structure_relaxed_by_DFT": {"cell_angstrom": [[2.894, 8.185, 0.0], [-14.47, 4.093, 0.0], [0.0, 0.0, 30.235]], "elements": ["V", "V", "V", "V", "V", "V", "V", "V", "V", "V", "V", "N", "N", "N", "N", "N", "N", "N", "N", "N", "N", "N", "V", "V", "V", "V", "V", "V", "V", "V", "V", "V", "V", "N", "N", "N", "N", "N", "N", "N", "N", "N", "N", "N", "V", "V", "V", "V", "V", "V", "V", "V", "V", "V", "V", "N", "N", "N", "N", "N", "N", "N", "N", "N", "N", "N", "V", "V", "V", "V", "V", "V", "V", "V", "V", "V", "V", "N", "N", "N", "N", "N", "N", "N", "N", "N", "N", "N", "V", "V", "V", "V", "V", "V", "V", "V", "V", "V", "V", "N", "N", "N", "N", "N", "N", "N", "N", "N", "N", "N", "V", "V", "V", "V", "V", "V", "V", "V", "V", "V", "V", "N", "N", "N", "N", "N", "N", "N", "N", "N", "N", "N", "Sb", "Sb", "Sb", "Sb", "Sb", "Sb", "Sb", "Sb", "Sb", "Sb", "Sb", "Sb", "Sb", "Sb", "Sb", "Sb", "Sb", "Sb", "Sb", "Sb", "Sb", "Sb", "Sb", "Sb", "Sb", "Sb", "Sb", "Sb", "Sb", "Sb", "Sb", "Sb", "Sb", "Sb", "Sb", "Sb", "Sb", "Sb", "Sb", "Sb", "Sb", "Sb", "Sb", "Sb", "Sb", "Sb", "Sb", "Sb"], "positions_angstrom": [[-10.125, 6.14, 5.753], [-10.125, 10.233, 5.753], [-7.231, 6.14, 5.753], [-7.231, 10.233, 5.753], [-4.337, 6.14, 5.753], [-7.231, 2.047, 5.753], [-1.443, 6.14, 5.753], [-4.337, 2.047, 5.753], [-13.019, 6.14, 5.753], [1.451, 6.14, 5.753], [-1.443, 2.047, 5.753], [-10.124, 4.094, 5.5], [-10.124, 8.187, 5.5], [-7.23, 4.094, 5.5], [-7.23, 8.187, 5.5], [-4.336, 4.094, 5.5], [-4.336, 8.187, 5.5], [-1.442, 4.094, 5.5], [-1.442, 8.187, 5.5], [-13.018, 4.094, 5.5], [-13.018, 8.187, 5.5], [1.452, 8.187, 5.5], [-11.568, 4.089, 6.801], [-11.568, 8.182, 6.801], [-8.674, 4.089, 6.801], [-8.674, 8.182, 6.801], [-5.78, 4.089, 6.801], [-5.78, 8.182, 6.801], [-2.886, 4.089, 6.801], [-2.886, 8.182, 6.801], [-11.568, 12.275, 6.801], [0.008, 4.089, 6.801], [0.008, 8.182, 6.801], [-11.573, 6.136, 6.971], [-11.573, 10.228, 6.971], [-8.679, 6.136, 6.971], [-8.679, 10.228, 6.971], [-5.785, 6.136, 6.971], [-5.785, 10.228, 6.971], [-2.891, 6.136, 6.971], [-5.785, 2.043, 6.971], [0.003, 2.043, 6.971], [0.003, 6.136, 6.971], [-2.891, 2.043, 6.971], [-10.129, 6.139, 8.432], [-10.129, 10.232, 8.432], [-7.235, 6.139, 8.432], [-7.235, 10.232, 8.432], [-4.341, 6.139, 8.432], [-7.235, 2.046, 8.432], [-1.447, 6.139, 8.432], [-4.341, 2.046, 8.432], [-13.023, 6.139, 8.432], [1.447, 6.139, 8.432], [-1.447, 2.046, 8.432], [-10.129, 4.093, 8.432], [-10.129, 8.185, 8.432], [-7.235, 4.093, 8.432], [-7.235, 8.185, 8.432], [-4.341, 4.093, 8.432], [-4.341, 8.185, 8.432], [-1.447, 4.093, 8.432], [-1.447, 8.185, 8.432], [-13.023, 4.093, 8.432], [1.447, 4.093, 8.432], [1.447, 8.185, 8.432], [-11.579, 4.129, 9.81], [-11.585, 8.078, 9.824], [-8.697, 3.957, 9.811], [-8.647, 8.293, 9.832], [-5.754, 4.101, 9.87], [-5.78, 8.322, 9.791], [-2.872, 4.232, 9.787], [-2.904, 8.025, 9.801], [0.026, 0.126, 9.807], [-0.007, 3.944, 9.802], [0.017, 8.163, 9.868], [-11.593, 6.113, 9.911], [-11.574, 10.233, 9.872], [-8.699, 6.131, 9.862], [-8.677, 10.282, 9.902], [-5.783, 6.18, 9.879], [-5.792, 10.231, 9.908], [-2.888, 6.132, 9.904], [-5.812, 2.009, 9.866], [0.004, 2.03, 9.913], [-0.025, 6.092, 9.872], [-2.885, 2.078, 9.88], [-10.091, 6.097, 11.425], [-10.228, 10.281, 11.473], [-7.306, 6.211, 11.383], [-7.319, 10.245, 11.62], [-4.437, 6.182, 11.57], [-4.328, 10.193, 11.501], [-1.443, 6.087, 11.541], [-4.383, 2.074, 11.367], [-13.049, 6.124, 11.609], [1.417, 6.122, 11.376], [-1.544, 2.089, 11.559], [-10.143, 4.064, 11.328], [-10.136, 8.185, 11.307], [-7.238, 4.098, 11.313], [-7.261, 8.236, 11.32], [-4.353, 4.125, 11.315], [-4.356, 8.172, 11.297], [-1.446, 4.082, 11.302], [-1.444, 8.161, 11.31], [-13.042, 4.11, 11.332], [1.435, 4.057, 11.311], [1.422, 8.189, 11.324], [-11.591, 4.248, 12.592], [-11.566, 8.18, 12.59], [-8.655, 4.264, 12.586], [-8.734, 8.028, 12.615], [-5.809, 3.95, 12.629], [-5.825, 8.191, 12.559], [-2.955, 3.996, 12.565], [-2.881, 8.327, 12.553], [-0.067, -0.213, 12.589], [0.002, 4.219, 12.576], [-0.026, 8.055, 12.634], [-11.564, 6.199, 12.814], [-11.626, 10.135, 12.805], [-8.683, 6.15, 12.842], [-8.743, 10.226, 12.707], [-5.839, 6.131, 12.728], [-5.802, 10.282, 12.683], [-2.921, 6.128, 12.656], [-5.786, 2.045, 12.83], [-0.041, 2.015, 12.679], [-0.0, 6.128, 12.846], [-2.951, 1.968, 12.759], [-8.608, 12.333, 15.279], [-20.575, 12.58, 15.196], [-15.617, 16.126, 15.059], [-12.662, 11.957, 15.121], [-10.015, 8.182, 15.151], [-19.135, 16.599, 15.08], [-16.826, 12.066, 15.138], [-11.382, 16.084, 15.243], [-8.167, 9.832, 16.684], [-20.086, 10.059, 16.472], [-14.727, 13.569, 16.301], [-12.263, 9.432, 16.567], [-6.699, 13.935, 16.683], [-18.531, 14.15, 16.495], [-13.543, 17.622, 16.411], [-10.81, 13.552, 16.678], [-8.818, 14.588, 19.125], [-5.924, 11.518, 19.125], [-16.053, 16.634, 19.125], [-13.159, 13.565, 19.125], [-10.265, 10.495, 19.125], [-7.371, 7.426, 19.125], [-17.5, 12.542, 19.125], [-14.606, 9.472, 19.125], [-8.336, 12.2, 20.636], [-19.912, 13.224, 20.636], [-15.57, 14.247, 20.636], [-12.676, 11.177, 20.636], [-9.782, 8.108, 20.636], [-18.464, 17.316, 20.636], [-17.018, 10.154, 20.636], [-11.23, 15.27, 20.636], [-7.853, 9.813, 22.907], [-19.429, 10.836, 22.907], [-15.088, 11.859, 22.907], [-12.194, 8.79, 22.907], [-6.406, 13.906, 22.907], [-17.982, 14.929, 22.907], [-13.641, 15.952, 22.907], [-10.747, 12.883, 22.907], [-8.818, 14.588, 24.417], [-5.924, 11.518, 24.417], [-16.053, 16.634, 24.417], [-13.159, 13.565, 24.417], [-10.265, 10.495, 24.417], [-7.371, 7.426, 24.417], [-17.5, 12.542, 24.417], [-14.606, 9.472, 24.417]]}, "work_of_adhesion_is_capped": "The calculated work to part is larger than the metal's own work of cohesion, so the work of adhesion is the latter. The work to part is the interface's, and a margin of under about 0.1 J/m² doesn't settle which would break first.", "notes_on_the_results": {"warnings": ["The first layer's atoms have moved sideways against one another by 1.0 Å in rms, so that layer has turned or rearranged under the rest of the film, and the results are for that structure. In PET-MAD this placing takes 0.87 J/m² to part, against a median of 0.87 for all 16."]}, "run_times": ["search of a film's placings with PET-MAD (180 atoms): 195 s on 16 vCPUs (AMD EPYC).", "r²SCAN+rVV10 relaxation of a slab, 5 runs (48 to 180 atoms): 101 to 1,810 s each on 16 vCPUs (AMD EPYC, Intel Xeon)."]}